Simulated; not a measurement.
{"material": "amorphous As₄₆Ge₂₀Se₃₄", "nominal_atomic_percent": {"As": 46.0, "Ge": 20.0, "Se": 34.0}, "how_its_cells_were_made": "A learned potential (a NEP) cooled 6 melts of about 100 atoms (starting temperature 1200 K) at 0.7 K/ps, under 0.3 GPa, and another, PET-MAD, annealed them. VASP, in r²SCAN+rVV10 without spin, then relaxed each glass's atoms and volume at 0 K. The melts were cooled under a load, which was chosen to bring six trial glasses near their measured densities. So fast a quench leaves more disorder than a real glass has, and the composition may really crystallise or unmix.", "cell": "Number 1 of 6. One cell's values scatter about the glass's.", "atoms_in_the_cell": {"As": 46, "Ge": 20, "Se": 34}, "structure": {"method": "A learned potential's quench, last relaxed in r²SCAN+rVV10 by our DFT code.", "cubic_cell_side_angstrom": 14.093, "positions_angstrom": {"As": [[8.36, 2.86, 6.01], [1.36, 1.68, 10.72], [5.7, 7.46, 11.12], [4.89, 3.05, 5.22], [11.68, 6.23, 1.11], [3.55, 12.33, 13.1], [11.94, 6.96, 3.43], [0.43, 13.97, 12.17], [8.62, 1.91, 8.25], [10.15, 5.92, 4.94], [2.71, 11.33, 1.13], [9.11, 9.78, 7.74], [0.48, 1.03, 5.31], [4.39, 0.8, 6.24], [12.45, 10.65, 2.56], [2.01, 3.01, 8.07], [10.59, 9.05, 2.99], [13.58, 9.08, 1.05], [2.09, 0.76, 7.13], [5.16, 11.91, 6.86], [1.59, 11.88, 11.49], [10.02, 8.84, 0.55], [3.85, 10.15, 9.78], [3.48, 1.54, 11.98], [5.5, 9.76, 8.0], [10.72, 3.49, 5.41], [12.66, 8.13, 11.65], [0.96, 6.84, 13.25], [1.58, 13.52, 3.82], [6.94, 11.52, 5.1], [13.94, 2.75, 14.02], [14.08, 3.51, 11.64], [0.88, 10.58, 13.83], [7.38, 10.8, 9.25], [2.06, 7.82, 2.61], [7.79, 8.51, 12.02], [1.72, 9.29, 8.78], [1.88, 5.81, 1.16], [6.81, 13.05, 8.33], [2.7, 4.04, 5.78], [8.46, 13.01, 6.43], [4.03, 13.65, 4.15], [11.97, 9.76, 13.42], [2.3, 0.3, 13.79], [2.43, 8.8, 12.95], [3.63, 8.98, 0.98]], "Ge": [[13.7, 4.79, 1.34], [1.96, 4.97, 11.94], [10.8, 0.55, 8.29], [11.55, 2.08, 13.97], [1.26, 11.6, 8.01], [12.51, 13.31, 6.84], [7.61, 0.06, 1.21], [9.68, 4.81, 1.46], [9.72, 0.37, 12.18], [3.29, 6.46, 5.84], [7.01, 10.56, 0.73], [1.3, 11.72, 5.47], [4.58, 5.1, 9.11], [7.12, 7.19, 14.0], [11.28, 3.97, 7.75], [1.97, 8.53, 6.46], [4.46, 1.75, 3.1], [10.81, 7.24, 9.35], [1.31, 2.95, 4.06], [13.33, 10.49, 4.87]], "Se": [[7.03, 8.45, 1.93], [10.14, 2.52, 1.77], [13.32, 3.85, 3.49], [7.88, 9.41, 5.68], [12.4, 6.05, 7.99], [3.82, 3.75, 12.83], [9.29, 11.14, 0.59], [2.59, 6.13, 9.88], [5.87, 1.9, 1.24], [10.2, 13.22, 10.19], [4.85, 6.78, 13.27], [11.72, 9.37, 9.72], [11.29, 13.82, 13.9], [12.58, 2.2, 8.62], [3.11, 12.52, 9.43], [4.26, 2.76, 8.88], [6.5, 5.29, 10.45], [4.12, 6.92, 3.67], [10.93, 6.43, 11.6], [5.78, 12.31, 1.59], [8.64, 7.49, 8.39], [7.48, 0.08, 12.77], [13.73, 8.39, 5.97], [7.88, 0.74, 4.9], [10.45, 2.65, 11.96], [2.98, 10.1, 4.95], [6.24, 10.28, 12.6], [9.3, 4.03, 9.06], [5.27, 6.27, 7.16], [8.43, 5.49, 3.35], [13.41, 12.43, 9.01], [2.51, 2.64, 2.09], [8.04, 5.0, 13.83], [11.35, 11.41, 5.77]]}}, "density": {"method": "The volume that VASP's r²SCAN+rVV10 gave after the learned potential's quench.", "known_error": "It was about 4% under the measured density in 32 chalcogenide glasses and films.", "g_per_cm3": 4.5}, "thermal_conductivity": {"method": "Calculated by the harmonic theory of Allen and Feldman, in r²SCAN+rVV10 without spin, by our plane-wave PAW DFT code. That relaxed the cell's atoms again at its volume, to 0.003 eV/Å, and found its force constants by perturbation theory, at 300 eV and Γ. They were interpolated to 4×4×4 wavevectors, with the long-ranged forces of the Born charges. A mode's diffusivity sums its couplings to the others by the heat flux, and we gave that sum's delta function a Gaussian's standard deviation of 0.46 meV, which is four spacings of the lower half of the modes. The modes have Bose–Einstein statistics, and the structure is frozen at every temperature. Anharmonicity, the long free paths of sound waves, any electrons' heat and a film's interfaces are left out.", "known_error": "It usually reads low, and it failed its check on changes. For about 35 chalcogenide glasses and films at room temperature, it gave a median of about 0.75 of the measured value, and 0.6 to 1.15 for eight in ten. Most bulk selenides read about 0.7, as did Ge₂Sb₂Te₅, the best-measured film, while one laboratory's films and two Te-rich glasses mostly read high. It followed the changes among bulk Ge–Ga–Se glasses, but among like tellurides it did worse than assuming none. Other temperatures are unchecked, and many such glasses soften or crystallise below 600 K.", "at_300_k_w_per_m_k": 0.163, "along_x_y_and_z_at_300_k_w_per_m_k": [0.133, 0.183, 0.174], "by_temperature_w_per_m_k": {"100 K": 0.144, "150 K": 0.155, "200 K": 0.16, "250 K": 0.162, "300 K": 0.163, "400 K": 0.165, "500 K": 0.165, "600 K": 0.166}}, "dielectric_response": {"method": "Perturbation theory in r²SCAN+rVV10 by our DFT code, on one shifted k-point, with the ions' part from the harmonic modes at Γ. One soft mode can dominate that part in a cell.", "known_error": "These weren't checked against measurements, and defect levels in a quenched cell's gap can inflate them. In 99 chalcogenide cells the electronic constant was a median 6% above that of a method in VASP, and the static one 9%.", "electronic_dielectric_constant": 9.51, "static_dielectric_constant": 13.2, "mean_born_charges_e": {"As": 0.22, "Ge": 2.12, "Se": -1.55}}, "run_times": ["r²SCAN+rVV10 relaxation, perturbation theory with a field and Allen–Feldman sums in our DFT code (100 atoms): 1,009 s on 16 vCPUs (AMD EPYC)."]}